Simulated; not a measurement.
{"formula": "Ba8Y4CuW3O24", "space_group": "I4/mmm", "property": "magnetic ground state among collinear orders", "method": {"name": "r²SCAN", "program": "dft", "known_error": "On insulators without a U in our tests, it told rightly whether a magnet has a net moment or is an antiferromagnet in 124 of 135, missed measured ordered moments by 0.4 μB on average, and gave an order to 9 of 22 that really have none. Its competing phases and elements may have used any of our builds. Put on one zero, their energies agreed within 0.13 meV per atom in nine of ten, but about one magnetic run in fifty ended in another state."}, "notes": ["The moments are spins alone, and a site's is that within a sphere whose radius is about 0.4 of its atom's shortest bond.", "A label such as O4 counts that element's sites, in the structure's order.", "The values with spin–orbit coupling rest on a further run, with no atom moved and the spins started along c. All the others leave it out.", "r²SCAN binds monovalent Cu in oxides too weakly against divalent Cu and the metal, by about 0.1 eV for each Cu atom in our test against measurement. So it makes Cu₂O unstable against CuO and Cu, though the real one is stable."], "caution": "Some of these results are doubtful; see the notes after them.", "structure": {"cell": {"a": 8.372, "c": 17.082}, "sites": [["Ba", "16m", 0.2319, 0.2319, 0.1183], ["Y", "4c", 0, 0.5, 0], ["Y", "4e", 0, 0, 0.2579], ["Cu", "2a", 0, 0, 0], ["W", "2b", 0, 0, 0.5], ["W", "4d", 0, 0.5, 0.25], ["O", "4e", 0, 0, 0.1352], ["O", "4e", 0, 0, 0.3888], ["O", "8g", 0, 0.5, 0.1355], ["O", "8i", 0.2424, 0, 0], ["O", "8j", 0.2692, 0.5, 0], ["O", "16n", 0, 0.2712, 0.2537]], "relaxed_in": "r²SCAN", "starting_structure": "a calculated one from the Materials Project"}, "values": {"magnetic_order": "antiferromagnetic", "kind_of_order_is_decided_in_this_method": true, "net_moment_μB_per_formula_unit": 0.0, "site_moments_μB": {"Cu": [0.67, -0.67], "O4": [0.08, -0.08]}, "with_spin_orbit": {"sizes_of_spin_moments_μB": {"Cu": 0.67}}, "without_it_on_the_same_k_points": {"sizes_of_spin_moments_μB": {"Cu": 0.67}}, "list_of_orders": [{"order": "the ground state's order (spins opposed in all of the Cu–Cu pairs at 8.37 Å and half at 10.39 Å)", "energy_meV_per_magnetic_atom": -11.4}, {"order": "spins opposed in half of the Cu–Cu pairs at 8.37 Å and half at 10.39 Å", "energy_meV_per_magnetic_atom": -5.8}, {"order": "parallel spins", "energy_meV_per_magnetic_atom": 0}, {"order": "spins opposed in none of the Cu–Cu pairs at 8.37 Å and all at 10.39 Å", "energy_meV_per_magnetic_atom": 0.0}]}, "ground_state": {"method": "r²SCAN", "program": "dft", "energy_above_hull_meV_per_atom": 23}, "notes_on_the_results": {"notes": ["By their coarse meshes of k-points, the list's energies can be several meV off.", "Spins are opposed in all of the Cu–Cu pairs at 8.37 Å and in half at 10.39 Å. The spins form alternating (110) layers, 5.9 Å apart. With its spins parallel, the net moment is 1.00 μB per formula unit, which counts the spin outside the spheres too.", "This is the lowest state found from five collinear starts. The list's distances and energies, per Cu, are from rougher runs with fewer k-points, on the structure relaxed from parallel spins. With the full k-points, and relaxed only where that promised a gain, this state lies 11.5 meV per Cu below parallel spins. Relaxing this order promised next to no gain, so its structure is the one to which the parallel start relaxed. The list leaves out the state without moments, which lies at +388.", "Without a U, the gap in r²SCAN of a compound with moments on an open d shell can be several times too narrow."]}}